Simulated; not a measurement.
{"formula": "Ba2Sr3Ga2", "space_group": "C2/m", "property": "magnetic moments under pressure", "method": {"name": "r²SCAN, from cells of slightly less and more volume with the shape and atoms relaxed, at 0 K", "program": "dft", "known_error": "In our tests of r²SCAN on three strongly magnetic metals, the net moment's fall with pressure was within 12% of the measured one in two of them, but three times too small in YFe₂, and in 29 crystals whose d ln m/d ln V was 1 or more, another meta-GGA found no magnetic order in half, and typically differed by a factor of two in the rest."}, "caution": "The crystal's structure or ground state is in some doubt; see the notes after the results.", "values": {"log_moment_slope_with_log_volume": 0.94, "hydrostatic_bulk_modulus_GPa": 15.2}, "structure": {"cell": {"a": 14.972, "b": 4.295, "c": 10.389, "beta": 115.14}, "sites": [["Ba", "4i", 0.3359, 0, 0.1921], ["Sr", "2a", 0, 0, 0], ["Sr", "4i", 0.1248, 0, 0.4285], ["Ga", "4i", 0.3273, 0, 0.7772]], "relaxed_in": "r²SCAN", "starting_structure": "a calculated one from the Alexandria database"}, "ground_state": {"method": "r²SCAN", "program": "dft", "energy_above_hull_meV_per_atom": 55, "magnetic_order": "ferromagnetic", "kind_of_order_is_decided_in_this_method": false}, "notes_on_the_results": {"notes": ["With 2% less and more volume (steps of 0.02 in ln V), and the shape and atoms relaxed, in the same magnetic order, the pressure changes by +0.31 and −0.29 GPa, which is a bulk modulus of 15.2 GPa. Each 1% of volume changes a by 0.23%, b by 0.37% and c by 0.43%, and the angles too.", "The integral of the spin density's size, which is 0.24 μB per atom, changes by −1.99% when squeezed and by +1.75% when stretched, so d ln m/d ln V is 0.94. The net moment changes by −0.012 and +0.010 μB per formula unit.", "The remaining notes are on the crystal's structure and ground state.", "The magnetic order is undecided, since a rougher run with opposed spins, which are slight within the atomic spheres, ended near or below parallel spins and wasn't followed up. DFT often gives a metal weak moments that the real one lacks, so this one's may not be real."]}, "run_times": {"this_property": ["r²SCAN relaxation in a fixed cell, 9 runs (7 atoms, 288 k-points, spin-polarised): from 31 s (2 steps) to 86 s (4 steps) on 16 vCPUs, summing to 8.0 min."]}}